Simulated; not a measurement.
{"formula": "C8H12Ag2N4O6S", "space_group": "C2/c", "property": "refractive index and optical absorption", "method": {"name": "r²SCAN+rVV10 by independent particles, moved to HSE06's gap, without excitons, local fields, phonons or spin–orbit coupling", "program": "dft", "known_error": "In our tests on 54 crystals with direct gaps over 1.2 eV, it missed the refractive index measured below the gap by 3% on average, while Abbe numbers were about a quarter too high, and absorption near the edge was often only half the measured."}, "notes": ["Local fields would lower the index and the absorption most for light polarised perpendicular to its chains.", "The onsets share the error of HSE06's gap. In our tests on 80 compounds of Cu or Ag, HSE06 missed the measured gap by 0.35 eV on average, and was usually too narrow.", "Coordinates of k are in the reciprocal axes of the conventional cell.", "The remaining notes are on the crystal's structure and ground state.", "r²SCAN+rVV10 puts Cu's and Ag's filled d levels too high, so such a compound's gap is typically 0.6 to 1.1 eV too narrow, and can close."], "structure": {"cell": {"a": 11.177, "b": 8.682, "c": 13.687, "beta": 105.69}, "sites": [["Ag", "8f", 0.0829, 0.1418, 0.4987], ["C", "8f", 0.1026, 0.319, 0.9129], ["C", "8f", 0.113, 0.395, 0.0753], ["C", "8f", 0.201, 0.4155, 0.912], ["C", "8f", 0.2106, 0.4926, 0.0741], ["O", "8f", 0.0597, 0.0657, 0.1872], ["O", "8f", 0.0952, 0.2624, 0.3188], ["O", "8f", 0.1719, 0.7837, 0.2144], ["N", "8f", 0.0595, 0.3078, 0.9948], ["N", "8f", 0.2446, 0.0015, 0.507], ["H", "8f", 0.0589, 0.2493, 0.8475], ["H", "8f", 0.0768, 0.3866, 0.141], ["H", "8f", 0.1396, 0.1113, 0.7119], ["H", "8f", 0.2381, 0.4197, 0.8468], ["H", "8f", 0.2561, 0.2092, 0.7066], ["H", "8f", 0.2542, 0.4364, 0.6389], ["S", "4e", 0, 0.1635, 0.25]], "relaxed_in": "r²SCAN+rVV10", "starting_structure": "a measured one from the Crystallography Open Database"}, "values": {"refractive_index_at_long_wavelengths": 1.79, "electronic_permittivity": 3.19, "refractive_index_at_589_nm": 1.84, "refractive_index_at_589_nm_by_polarisation": {"along b": 1.79, "at 38° from a": 1.8, "at 23° from c": 1.91}, "birefringence_at_long_wavelengths": 0.115, "birefringence_at_589_nm": 0.123, "abbe_number": 16, "onset_of_direct_absorption_at_1_per_μm_eV": 2.79, "onset_above_band_gap_eV": 0.14, "onset_of_direct_absorption_at_10_per_μm_eV": 4.76, "direct_absorption_at_589_nm_per_μm": 0, "efficiency_of_an_ideal_solar_cell_0.5_μm_thick_by_direct_absorption_percent": 6.0}, "ground_state": {"method": "r²SCAN+rVV10", "program": "dft", "energy_above_hull_meV_per_atom": 245, "magnetic_order": "none"}, "notes_on_the_results": {"notes": ["Every transition is moved up by 1.20 eV, which makes the least direct gap 2.79 eV, as in HSE06. The band gap in HSE06 is 2.65 eV, and without phonons nothing is absorbed between the two.", "The transition across r²SCAN+rVV10's least direct gap, at a point near k = (0.29, 0.26, −0.18), is weak: its Kane energy 2|p|²/m is 0.03 eV, as a mean over polarisations. The first transition at that point whose mean Kane energy is 1 eV or more lies 2.42 eV higher.", "Some polarisation reaches 1 per μm at 2.79 eV, and at 2.89 eV all of them do, a spread of 0.10 eV. The first polarisation lies along b and the last at 4° from c, 90° apart.", "Up to 10 eV, the mean ε₂, smoothed by 0.1 eV, has 5 peaks, of which the lowest in energy and the most prominent are 0.32 at 3.5 eV, 3.1 at 5.2 eV, 2.8 at 6.8 eV and 3.0 at 8.9 eV.", "Sunlight (AM1.5G) offers 4.6 mA/cm² above the band gap of 2.65 eV, of which a film 500 nm thick on a mirror, with no reflection at its front, absorbs 2.8 by direct transitions. With only the radiative loss of a perfect absorber with that gap, a film's efficiency would be 6.0%.", "The remaining notes are on the crystal's structure and ground state.", "Its volume ends 5% smaller than in the measured structure from which it began. The calculation leaves out thermal and zero-point expansion."]}, "run_times": {"this_property": ["HSE06 single point with band energies (66 atoms, 30 k-points, bands at 5 k-points): 54 s on 32 vCPUs (AMD EPYC).", "r²SCAN+rVV10 single point with independent-particle optics (66 atoms, 30 k-points, 301 bands, k·p interpolation between the k-points): 63 s on 16 vCPUs (AMD EPYC).", "r²SCAN+rVV10 single point with independent-particle optics (66 atoms, 30 k-points, 1 k-point for the optics, 85 empty bands): 46 s on 16 vCPUs (AMD EPYC).", "Together these used 58 vCPU-minutes."]}}